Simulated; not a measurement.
{"formula": "YHfRh", "space_group": "Imma", "property": "electric field gradients and quadrupole couplings", "method": {"name": "r²SCAN", "program": "dft", "known_error": "In our tests on 74 crystals, 83 quadrupole couplings of various elements lay typically 10% from the measured ones, and within 25% four times in five, though small ones can be far off."}, "notes": ["The gradients are for atoms at rest. Vzz is the tensor's principal value of largest size. A coupling is the size of eQVzz/h, for the isotope's tabulated quadrupole moment Q (Stone, IAEA, INDC(NDS)-0833, 2021).", "Spin–orbit coupling is left out, which can move the gradients at and beside Hf. In our tests it moved some heavy elements' by next to nothing, and Bi's in Bi₂Se₃ by over half."], "caution": "Some of these results are doubtful; see the notes after them.", "structure": {"cell": {"a": 5.903, "b": 6.003, "c": 7.179}, "sites": [["Y", "4e", 0, 0.25, 0.6028], ["Hf", "4a", 0, 0, 0], ["Rh", "4c", 0.25, 0.25, 0.25]], "relaxed_in": "r²SCAN", "starting_structure": "a calculated one from the Alexandria database"}, "values": {"sites": {"Y": {"Vzz_1e21_V_per_m2": 6.7, "asymmetry": 0.28}, "Hf": {"Vzz_1e21_V_per_m2": 23.9, "asymmetry": 0.82, "Vzz_axis": "at 79° to its shortest bond (to Rh)", "isotope": "177Hf", "quadrupole_coupling_size_MHz": 1951, "highest_NQR_line_MHz": 388}, "Rh": {"Vzz_1e21_V_per_m2": -6.57, "asymmetry": 0.89}}}, "ground_state": {"method": "r²SCAN", "program": "dft", "energy_above_hull_meV_per_atom": 84, "magnetic_order": "none"}, "notes_on_the_results": {"notes": ["At Y and Rh, a coarser mesh of k-points may change the gradient by up to a quarter, or by 0.04 × 10²¹ V/m² where it is small.", "Where the asymmetry is near 1, Vzz's sign and axis say little.", "The remaining notes are on the crystal's structure and ground state.", "The crystal lies 84 meV per atom above another structure of this formula, one built by analogy with a form of TbRhSb, in space group Pnma."]}, "run_times": {"this_property": ["r²SCAN single point with electric field gradients, 2 runs (6 atoms): 17 s (1,536 k-points) and 27 s (15×15×15 k-mesh) on 16 vCPUs (Intel Xeon)."]}}